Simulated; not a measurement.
{"formula": "Mn2CoRu", "space_group": "Imm2", "property": "orbital make-up of the electronic states", "method": {"name": "r²SCAN, with Löwdin's projections of the states", "program": "our DFT code", "known_error": "In our tests on 61 crystals, our DFT code and VASP agreed within 0.05 eV on a centre and 1 point on a share nine times in ten, but another choice of orbitals often changes a share by 10 to 60% of itself, and typically moves a centre by 0.1 eV, or by 0.3 for an early metal's d and 0.7 for a metal's p."}, "notes": ["Our DFT code projects the states on free atoms' orbitals, made orthogonal by Löwdin's method, and our own script averages over energy, so counts and shares are approximate.", "A shell's centre is the mean energy of the middle 80% of its filled states, over all its element's atoms, and its marks are the means around their 10% and 90% points. Its count includes its share of the bonds, so a formally empty shell has one too.", "Energies are from the Fermi level, and states are counted down to −12 eV. A shell may have gaps between its marks, so its centre is a mean and needn't be a level. Weight in a distant band can pull a mark far out, and the centre too.", "Densities of states are of both spins, and are converged to about 5%, except beside narrow peaks and in dips. Those at the Fermi level are averaged over about 0.1 eV, so beside a steep edge they take in its tail.", "The rest of the states lies in shells that aren't named, such as most elements' outer s, or in no orbital, as between the atoms. Most metals' empty p shells aren't projected on, so their neighbours' counts and shares take in part of that weight.", "The remaining notes are on the crystal's structure and ground state.", "r²SCAN puts the magnetic metals Cr, Fe and Co too low in energy beside many of their compounds, so one that has been made can seem unstable, most of all where that element is among its competing phases.", "A non-collinear magnetic order, of which none was calculated, may be lower.", "r²SCAN can give a metal moments that are too large, or that the real one lacks, and can choose the wrong order.", "r²SCAN's large moments on Mn made several metals' volumes over 5% too large in our tests."], "values": {"filled_shells": {"Mn 3d": {"electrons_per_atom": 5.6, "centre_eV": -2.82, "lower_mark_eV": -4.7, "upper_mark_eV": -1.0}, "Co 3d": {"electrons_per_atom": 7.7, "centre_eV": -2.54, "lower_mark_eV": -4.5, "upper_mark_eV": -0.9}, "Ru 4d": {"electrons_per_atom": 7.5, "centre_eV": -2.75, "lower_mark_eV": -4.9, "upper_mark_eV": -0.6}}, "states_at_the_fermi_level_per_eV_per_atom": 0.44, "mean_states_per_eV_per_atom_in_ranges_from_the_fermi_level": {"−1.5 to 0 eV": 1.03, "−0.3 to 0 eV": 0.69, "0 to 0.3 eV": 0.47, "0 to 1.5 eV": 0.66}, "shares_at_the_fermi_level_percent": {"Ru 4d": 38, "Mn 3d": 26, "Co 3d": 18, "the rest": 18}, "states_at_the_fermi_level_per_eV_per_atom_of_its_element": {"Mn 3d": 0.23, "Co 3d": 0.31, "Ru 4d": 0.67}}, "structure": {"cell": {"a": 3.065, "b": 4.126, "c": 8.222}, "sites": [["Mn", "2a", 0, 0, 0], ["Mn", "2b", 0, 0.5, 0.2426], ["Co", "2a", 0, 0, 0.4987], ["Ru", "2b", 0, 0.5, 0.757]], "relaxed_in": "r²SCAN", "starting_structure": "a calculated one from the Alexandria database"}, "ground_state": {"method": "r²SCAN", "program": "our DFT code", "energy_above_hull_meV_per_atom": 65, "magnetic_order": "antiferromagnetic"}, "notes_on_the_results": {"notes": ["Within 1.5 eV of the Fermi level the density of states, per eV and atom and averaged over about 0.1 eV, is highest (1.44) at the lower end of that range. Within 1.5 eV of the Fermi level it is lowest (0.39) at +0.05 eV.", "The remaining notes are on the crystal's structure and ground state.", "The crystal's relaxation began in space group I-4m2 with 4 atoms in the primitive cell, and didn't keep that symmetry."]}, "run_times": {"this_property": ["Our DFT code, r²SCAN single point with density of states (8 atoms, 540 k-points, 2,688-point k-mesh for the density of states, spin-polarised): 31 s on 16 vCPUs (AMD EPYC)."]}}